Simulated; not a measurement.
{"formula": "YZnSi", "space_group": "P6_3/mmc", "property": "plasma frequency and Fermi velocity", "method": {"name": "r²SCAN", "program": "The DFT code and BoltzTraP2 26.3.1", "known_error": "In our tests on 28 metals, its plasma frequencies missed the measured ones by 13% in the median and were mostly too high, most of all in the magnets Fe and FeSn, at 1.7 and 2.6 times the measured."}, "notes": ["BoltzTraP2 interpolated the bands from 150 irreducible k-points. The sums over the Fermi surface are at 300 K, without spin–orbit coupling. The plasma frequency is Drude's, unscreened. All electrons are taken to have one mean free path λ, which isn't calculated. Correlations that make electrons heavier are left out."], "caution": "The crystal's structure or ground state is in some doubt; see the notes after the results.", "values": {"plasma_frequency_eV": 4.35, "rms_fermi_velocity_1e5_m_per_s": 5.66, "resistivity_times_mean_free_path_1e-16_ohm_m2": 15.3, "lowest_plasma_frequency_eV": 3.97, "highest_plasma_frequency_eV": 4.53, "resistivity_times_mean_free_path_along_best_axis_1e-16_ohm_m2": 14.2, "resistivity_times_mean_free_path_along_worst_axis_1e-16_ohm_m2": 18.0}, "structure": {"cell": {"a": 4.08, "c": 8.131}, "sites": [["Y", "2a", 0, 0, 0], ["Zn", "2c", "1/3", "2/3", 0.25], ["Si", "2d", "1/3", "2/3", 0.75]], "relaxed_in": "r²SCAN", "starting_structure": "a calculated one from the Alexandria database"}, "ground_state": {"method": "r²SCAN", "program": "dft", "energy_above_hull_meV_per_atom": 8, "magnetic_order": "none"}, "notes_on_the_results": {"notes": ["The plasma frequency is 4.53 eV in the ab plane and 3.97 along c, with a root mean square of 4.35. On their own k-mesh, these sums have 0.44 states per eV and atom at the Fermi level.", "The resistivity times λ is 14.2 × 10⁻¹⁶ Ω m² in the ab plane and 18.0 along c, with a harmonic mean of 15.3.", "The remaining notes are on the crystal's structure and ground state.", "The crystal lies 8 meV per atom above another structure of this formula, one built by analogy with a form of YZnGe, in space group P6_3/mmc too but with its atoms arranged differently."]}, "run_times": {"this_property": ["r²SCAN single point with band energies, 2 runs (6 atoms, 500 k-points): 12 s (bands at 76 k-points) and 12 s (bands at 150 k-points) on 4 vCPUs (Intel Xeon).", "r²SCAN single point with band energies (6 atoms, 500 k-points, bands at 320 k-points): 5 s on 16 vCPUs (Intel Xeon).", "BoltzTraP2, band interpolation and Boltzmann transport, 2 runs (6 atoms, 4 bands): 4 s (76 irreducible k-points) and 5 s (150 irreducible k-points) on 4 vCPUs (AMD EPYC).", "Together these used 3.5 vCPU-minutes."]}}